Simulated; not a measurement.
{"formula": "KBaB5O9", "space_group": "P2_1/c", "property": "relaxed structure and ground state", "method": {"name": "PBE+D3", "program": "dft", "in_general": "The crystal is relaxed with density functional theory in a plane-wave PAW code, using PBE+D3, with spin. That is PBE, a GGA functional, with the D3(BJ) correction for dispersion forces. DFT starts from a learned potential's guess (PET-MAD or PET-OMat) where that lies near the starting structure, and from the starting structure too where the guess goes far. A few collinear magnetic orders are tried wherever a moment survives, and the relaxation keeps the starting symmetry unless such an order lowers it. All this is at 0 K, for perfectly ordered crystals, without zero-point energy, spin–orbit coupling or a Hubbard U."}, "values": {"volume_Å3_per_atom": 12.48, "density_g_per_cm3": 3.11, "formation_energy_eV_per_atom": -2.588, "band_gap_eV": 5.21, "least_direct_gap_eV": 5.23, "magnetic_order": "none"}, "structure": {"cell": {"a": 6.712, "b": 14.548, "c": 8.46, "beta": 104.74}, "sites": [["K", "4e", 0.0345, 0.0857, 0.3409], ["Ba", "4e", 0.4073, 0.729, 0.4419], ["B", "4e", 0.0477, 0.1521, 0.8655], ["B", "4e", 0.0863, 0.2435, 0.6229], ["B", "4e", 0.2951, 0.56, 0.723], ["B", "4e", 0.3331, 0.1145, 0.7335], ["B", "4e", 0.4204, 0.549, 0.1762], ["O", "4e", 0.0101, 0.1841, 0.0219], ["O", "4e", 0.0152, 0.7284, 0.7569], ["O", "4e", 0.0886, 0.5721, 0.6891], ["O", "4e", 0.2479, 0.1886, 0.6075], ["O", "4e", 0.2622, 0.1286, 0.8795], ["O", "4e", 0.2827, 0.0247, 0.6556], ["O", "4e", 0.3604, 0.6367, 0.1489], ["O", "4e", 0.3679, 0.0281, 0.2661], ["O", "4e", 0.4351, 0.6302, 0.7216]], "relaxed_in": "PBE+D3", "starting_structure": "a measured one from the Crystallography Open Database", "before_relaxation": {"space_group": "P2_1/c", "cell": {"a": 6.668, "b": 14.511, "c": 8.419, "beta": 105.09}, "sites": [["K", "4e", 0.0321, 0.0855, 0.3367], ["Ba", "4e", 0.4094, 0.7298, 0.4426], ["B", "4e", 0.044, 0.1542, 0.8642], ["B", "4e", 0.084, 0.2439, 0.6209], ["B", "4e", 0.295, 0.5611, 0.7278], ["B", "4e", 0.335, 0.1143, 0.7321], ["B", "4e", 0.42, 0.5474, 0.1748], ["O", "4e", 0.0111, 0.1848, 0.0195], ["O", "4e", 0.0153, 0.7304, 0.7581], ["O", "4e", 0.0897, 0.5746, 0.6933], ["O", "4e", 0.2464, 0.1877, 0.6057], ["O", "4e", 0.2609, 0.1304, 0.878], ["O", "4e", 0.2828, 0.0259, 0.6571], ["O", "4e", 0.362, 0.6354, 0.1487], ["O", "4e", 0.3672, 0.0254, 0.271], ["O", "4e", 0.4356, 0.6317, 0.7207]]}}, "measured": ["Measured at an unlisted temperature: a = 6.668 Å, b = 14.511 Å, c = 8.419 Å and β = 105.09° (Mutailipu et al., Inorganic Chemistry, 2016; COD 4348978). The relaxed volume is 1.6% larger. In the measured cell, the relaxed fractional coordinates put every atom within 0.06 Å of its measured place."], "notes_on_the_results": {"notes": ["Relaxed KBaB₅O₉: space group P2_1/c, 64 atoms in the primitive cell, 12.48 Å³ per atom, 3.11 g/cm³", "Neighbours: K has 8 O at 2.61 to 3.02 Å. Ba has 8 O at 2.69 to 2.97 Å [distorted BaO₈ hexagonal bipyramid]. B1 and B4 have 4 O at 1.45 to 1.52 Å. B2, B3 and B5 have 3 O at 1.34 to 1.41 Å. O1, O2 and O4 have 2 B at 1.37 to 1.52 Å (121 to 133° apart), 1 Ba at 2.73 to 2.97 Å and 1 K at 2.78 to 3.02 Å. O3 and O8 have 2 B at 1.35 to 1.48 Å (123 to 133° apart) and 1 K at 2.61 to 2.70 Å. O5 has 2 B at 1.45 and 1.46 Å (120° apart) and 1 Ba at 2.76 Å. O6 has 2 B at 1.40 and 1.46 Å (124° apart) and 2 K at 2.67 and 2.90 Å. O7 has 1 B at 1.34 Å, 2 Ba at 2.69 and 2.77 Å and 1 K at 2.78 Å. O9 has 2 B at 1.39 and 1.52 Å (123° apart) and 2 Ba at 2.73 and 2.81 Å. The shortest K–B distance is 3.07 Å, Ba–B 3.24 Å, K–K 3.78 Å and K–Ba 3.91 Å.", "Formation energy: −2.588 eV per atom, from bcc K (space group Im-3m), bcc Ba (space group Im-3m), α-rhombohedral B (space group R-3m) and O₂ molecules.", "Magnetism: no moments survive from a start with parallel spins.", "Band gap (PBE+D3): 5.21 eV, indirect, from a point near k = (0.27, 0, 0.13) to Γ. The least direct gap is 5.23 eV, at Γ. Here k is in the reciprocal axes of the conventional cell."]}, "run_times": {"this_calculation": ["The learned potential PET-MAD, first guess at the structure, which DFT may not use (64 atoms): 30 s on 4 vCPUs (AMD EPYC).", "PBE+D3 single point, 2 runs (64 atoms): 15 s (12 k-points, spin-polarised) and 51 s (48 k-points) on 16 vCPUs.", "PBE+D3 relaxation (64 atoms, 12 k-points, 6 steps): 12 s on 16 vCPUs (AMD EPYC).", "PBE+D3 single point with band energies, 2 runs (64 atoms, 12 k-points): 33 s (bands at 15 k-points) and 89 s (bands at 47 k-points) on 16 vCPUs.", "s-dftd3, D3 dispersion energies at several volumes (64 atoms): 1 s on 4 vCPUs (AMD EPYC).", "Together these used 55 vCPU-minutes."]}}